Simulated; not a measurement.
{"formula": "ScMg2Al", "space_group": "Cmcm", "property": "Bader charges", "method": {"name": "r²SCAN, with Bader's analysis of the density", "program": "our DFT code", "known_error": "In our tests on over 100 crystals, our DFT code's and VASP's mean charges of an element differed by 0.01 e in the median, and by about 0.3 e at most, in perchlorates, where our DFT code's match a calculation with all the electrons."}, "notes": ["A Bader charge is not an oxidation state: in a salt it's usually smaller, and in an alloy it also counts how the atoms share the space.", "Our own script averages the atoms' charges, and gives any maximum of the density on a bond between two like atoms of a non-metal or metalloid to those atoms.", "Electrons between the atoms, as in an electride, count as an atom's unless the density has a maximum there."], "caution": "Some of these results are doubtful; see the notes after them.", "structure": {"cell": {"a": 6.061, "b": 11.093, "c": 4.861}, "sites": [["Sc", "4c", 0, 0.1788, 0.25], ["Mg", "8g", 0.2487, 0.4219, 0.25], ["Al", "4c", 0, 0.6695, 0.25]], "relaxed_in": "r²SCAN", "starting_structure": "a calculated one from the Open Quantum Materials Database"}, "values": {"mean_charges_e": {"Sc": 1.17, "Mg": null, "Al": -3.15}, "mean_basin_volumes_Å3": {"Sc": 14.7, "Mg": 9.8, "Al": 44.8}, "electrons_outside_the_atoms_per_formula_unit": null}, "ground_state": {"method": "r²SCAN", "program": "our DFT code", "energy_above_hull_meV_per_atom": 41, "magnetic_order": "none"}, "notes_on_the_results": {"notes": ["The density has maxima away from the nuclei, whose 0.30 electrons per formula unit belong to no atom.", "Some are so faint that a small change of the density could remove them. Mg has +1.14 e with them and about +0.99 without, so its charge is not settled.", "The basins leave out 3% of the cell, where the density is under 0.001 electrons per bohr³ or belongs to no atom."]}, "run_times": {"this_property": ["Our DFT code, r²SCAN single point with Bader charges (8 atoms, 576 k-points): 28 s on 4 vCPUs (AMD EPYC)."]}}